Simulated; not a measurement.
{"formula": "CeCuOTe", "space_group": "P2_1/m", "property": "a calculation that gave no result", "of": {"calculation": "the electrons' response", "settings": {"functional": "hse06"}}, "method": {"name": "the electrons' response in HSE06, for the crystal as relaxed in r²SCAN", "program": "dft"}, "notes": ["The remaining notes are on the crystal's structure and ground state.", "r²SCAN leaves the 4f electron of trivalent Ce at the Fermi level, which can make an insulator a metal. A partly filled 4f shell has several states in r²SCAN, and a calculation can end in one that is up to 0.1 eV per atom above the lowest.", "Beside the open 4f shell of trivalent Ce, Eu or Yb, the gap in r²SCAN usually opens at the 4f levels, and was 4 to 8 times too narrow in our tests on five oxides.", "r²SCAN can choose the wrong magnetic order, or give one to a crystal that really has none."], "caution": "The crystal's structure or ground state is in some doubt; see the notes after the results.", "structure": {"cell": {"a": 4.149, "b": 4.136, "c": 9.338, "beta": 91.48}, "sites": [["Ce", "2e", 0.2372, 0.25, 0.3752], ["Cu", "2e", 0.7878, 0.25, 0.0011], ["O", "2e", 0.7503, 0.25, 0.4983], ["Te", "2e", 0.2685, 0.25, 0.8245]], "relaxed_in": "r²SCAN", "starting_structure": "a calculated one from the Materials Project"}, "ground_state": {"method": "r²SCAN", "program": "dft", "energy_above_hull_meV_per_atom": 14, "magnetic_order": "ferromagnetic", "kind_of_order_is_decided_in_this_method": false}, "notes_on_the_results": {"notes": ["The electrons did not reach self-consistency.", "The remaining notes are on the crystal's structure and ground state.", "The crystal's relaxation began in space group P4/nmm with 8 atoms in the primitive cell, and didn't keep that symmetry.", "The magnetic order is undecided, since an order that lay near or below parallel spins in rougher runs has no final run on this structure."]}, "run_times": {"this_calculation": ["HSE06 single point, with its SCF unconverged, 2 runs (8 atoms, 60 k-points, spin-polarised): 77 s to 2.2 min each on 16 vCPUs (Intel Xeon)."]}}